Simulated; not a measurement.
{"formula": "SrPt2Ga2", "space_group": "I4/mmm", "property": "electric field gradients and quadrupole couplings", "method": {"name": "r²SCAN", "program": "dft", "known_error": "These runs use's own PAW data, which differ from the ground state's."}, "notes": ["The gradients are for atoms at rest. Vzz is the tensor's principal value of largest size. A coupling is the size of eQVzz/h, for the isotope's tabulated quadrupole moment Q (Stone, IAEA, INDC(NDS)-0833, 2021).", "Spin–orbit coupling is left out, which can move the gradients at and beside Pt. In our tests it moved some heavy elements' by next to nothing, and Bi's in Bi₂Se₃ by over half.", "We haven't compared a gradient at Pt with measurement, so the known error doesn't cover it."], "caution": "Some of these results are doubtful; see the notes after them.", "structure": {"cell": {"a": 4.201, "c": 11.036}, "sites": [["Sr", "2a", 0, 0, 0], ["Pt", "4d", 0, 0.5, 0.25], ["Ga", "4e", 0, 0, 0.3768]], "relaxed_in": "r²SCAN", "starting_structure": "a calculated one from the Alexandria database"}, "values": {"sites": {"Sr": {"Vzz_1e21_V_per_m2": -4.53, "asymmetry": 0.0, "isotope": "87Sr", "quadrupole_coupling_size_MHz": 33.4, "highest_NQR_line_MHz": 5.57}, "Pt": {"Vzz_1e21_V_per_m2": -2.9, "asymmetry": 0.0, "Vzz_axis": "along c"}, "Ga": {"Vzz_1e21_V_per_m2": -0.04}}}, "ground_state": {"method": "r²SCAN", "program": "dft", "energy_above_hull_meV_per_atom": 64, "magnetic_order": "none"}, "notes_on_the_results": {"notes": ["By Löwdin's projections in the DFT code, Pt's d orbitals hold 8.97 electrons, and dxy + dx²−y² − (dxz + dyz)/2 − dz² is −0.08, with z along the axis of Vzz. These counts move charge from anions to cations, so they compare only between sites with like neighbours, and to about 0.03 electron. A positive imbalance makes Vzz more positive, but uneven p orbitals, which aren't counted, often outweigh it.", "The gradient at Pt is what is left of large parts that cancel.", "At Sr and Ga, a coarser mesh of k-points may change the gradient by up to a quarter, or by 0.04 × 10²¹ V/m² where it is small.", "At Ga the asymmetry comes out as 0.00, and 69Ga's coupling and highest NQR line as 0.153 and 0.076 MHz. Only Vzz is given as a value, and it shows only that the gradient is near zero, since in a metal so small a one may be mostly the k-mesh's noise.", "The remaining notes are on the crystal's structure and ground state.", "The crystal lies 64 meV per atom above another structure of this formula, one from Alexandria in space group P4/nmm."]}, "run_times": {"this_property": ["r²SCAN single point with electric field gradients (5 atoms, 4,000 k-points): 32 s on 4 vCPUs (Intel Xeon).", "r²SCAN single point with electric field gradients on a coarser k-mesh as a check (5 atoms, 1,944 k-points): 27 s on 4 vCPUs (Intel Xeon).", "r²SCAN single point (5 atoms, 864 k-points): 18 s on 4 vCPUs (Intel Xeon).", "Together these used 5.1 vCPU-minutes."]}}